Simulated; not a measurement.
{"formula": "Mg2HgSe3", "space_group": "Cc", "property": "Seebeck coefficient against doping and temperature", "of": {"carriers": "electrons"}, "method": {"name": "Boltzmann equation at a constant relaxation time, on HSE06's bands with spin–orbit coupling, as our own script fitted them to its levels and r²SCAN's", "program": "The DFT code and BoltzTraP2 26.3.1"}, "notes": ["BoltzTraP2 interpolated the bands from 193 k-points that symmetry leaves distinct, and misses further points near the edges by about 1 meV.", "Each mass is that of one parabolic band with as many electrons and the same conductivity or Seebeck coefficient.", "The values without an axis are for grains of all orientations side by side. In so low a symmetry the axes are the conductivity's principal ones, which are found anew at each doping and temperature.", "While one sign of carrier conducts, the coefficient depends on how the relaxation time changes with energy, and not on its length. The second set of values has scattering in proportion to the density of states, which in doped crystals missed measurements by more, nearly always falling short, and sometimes had the wrong sign.", "The highest power factor is sought among the dopings of 10¹⁷ to 10²¹ per cm³ that give the coefficient the carriers' own sign, and leave the Fermi level within 0.5 eV of the gap.", "Doping only moves the Fermi level in the static crystal's bands, which is crude at 10²¹ per cm³. Phonon drag and polarons are left out, and whether the crystal can be so doped or so heated isn't calculated.", "The remaining notes are on the crystal's structure and ground state.", "The gap in r²SCAN+rVV10 is typically 20 to 30% too narrow, by our tests."], "caution": "Some of these results are doubtful; see the notes after them.", "values": {"net_doping_per_cm3": [1e+18, 1e+19, 1e+20, 1e+21], "seebeck_coefficient_microvolt_per_K": {"300 K": [-276, -109, -29, null], "600 K": [-367, -181, -57, null], "900 K": [-422, -231, -84, null]}, "seebeck_coefficient_with_scattering_by_density_of_states_microvolt_per_K": {"300 K": [-225, -72, -9, null], "600 K": [-312, -132, -21, null], "900 K": [-364, -175, -35, null]}, "seebeck_coefficient_by_axis_microvolt_per_K": {"best conducting": {"300 K": [-276, -109, -29, null], "600 K": [-367, -182, -58, null], "900 K": [-424, -233, -86, null]}, "second": {"300 K": [-276, -108, -28, null], "600 K": [-366, -181, -56, null], "900 K": [-421, -230, -83, null]}, "third": {"300 K": [-276, -108, -28, null], "600 K": [-366, -181, -56, null], "900 K": [-422, -230, -82, null]}}, "conductivity_over_relaxation_time_1e18_per_ohm_m_s": {"300 K": [0.15, 1.4, 11, null], "600 K": [0.14, 1.3, 11, null], "900 K": [0.13, 1.3, 10, null]}, "conductivity_over_relaxation_time_by_axis_1e18_per_ohm_m_s": {"best conducting": {"300 K": [0.16, 1.5, 12, null], "600 K": [0.15, 1.4, 12, null], "900 K": [0.14, 1.4, 11, null]}, "second": {"300 K": [0.14, 1.4, 10, null], "600 K": [0.13, 1.3, 10, null], "900 K": [0.12, 1.2, 9.8, null]}, "third": {"300 K": [0.14, 1.4, 10, null], "600 K": [0.13, 1.3, 10, null], "900 K": [0.12, 1.2, 9.8, null]}}, "fermi_level_above_the_conduction_band_bottom_eV": {"300 K": [-0.01, 0.08, 0.36, null], "600 K": [-0.09, 0.06, 0.35, null], "900 K": [-0.19, 0.01, 0.34, null]}, "conductivity_mass_in_electron_masses": {"300 K": [0.19, 0.2, 0.26, null], "600 K": [0.2, 0.21, 0.26, null], "900 K": [0.22, 0.22, 0.27, null]}, "seebeck_mass_in_electron_masses": {"300 K": [0.18, 0.18, 0.2, null], "600 K": [0.19, 0.19, 0.21, null], "900 K": [0.19, 0.19, 0.21, null]}, "highest_power_factor_over_relaxation_time_1e10_W_per_m_K2_s": {"300 K": 1.7, "600 K": 4.6, "900 K": 8.2}, "doping_at_that_power_factor_per_cm3": {"300 K": 7e+18, "600 K": 2e+19, "900 K": 4e+19}, "seebeck_coefficient_at_that_power_factor_microvolt_per_K": {"300 K": -130, "600 K": -136, "900 K": -138}, "gap_of_these_bands_eV": 2.09}, "structure": {"cell": {"a": 7.337, "b": 12.709, "c": 7.361, "beta": 109.6}, "sites": [["Mg", "4a", 0, 0.0821, 0], ["Mg", "4a", 0.0043, 0.2491, 0.5003], ["Hg", "4a", 0.0036, 0.4137, -0.0001], ["Se", "4a", 0.3707, 0.0876, 0.116], ["Se", "4a", 0.3745, 0.2571, 0.6309], ["Se", "4a", 0.3896, 0.4161, 0.1309]], "relaxed_in": "r²SCAN+rVV10", "starting_structure": "a calculated one from the Alexandria database"}, "ground_state": {"method": "r²SCAN+rVV10", "program": "dft", "energy_above_hull_meV_per_atom": 33, "magnetic_order": "none"}, "notes_on_the_results": {"notes": ["The bands are r²SCAN's, corrected by a fit to HSE06's own levels at 38 k-points. Near the edges the fit misses a point that is left out of it by about 3 meV, on average.", "The bands have a gap of 2.09 eV, against a gap of 1.68 eV in r²SCAN with spin–orbit coupling.", "Within 0.3 eV of their bottom, the conduction bands have minima at Γ (one valley).", "A null Seebeck coefficient at one doping is where the Fermi level would lie over 0.5 eV beyond the gap, which wasn't calculated."], "on_the_method": {"known_error": "In our only tests with gaps over 1 eV in r²SCAN, on three oxides and TiCoSb, whose gaps reach 2.2 eV, it fell short of all 14 measured coefficients, typically by a third."}}, "run_times": {"this_property": ["r²SCAN single point, 2 runs (12 atoms): 9 s (3×3×3 k-mesh) and 46 s (5×5×5 k-mesh) on 4 vCPUs.", "r²SCAN single point with band energies, 2 runs (12 atoms, 3×3×3 k-mesh): 12 s (bands at 13 k-points) and 52 s (bands at 78 k-points) on 4 vCPUs.", "r²SCAN+SOC single point with band energies, 7 runs (12 atoms, 3×3×3 k-mesh): from 18 s (bands at 7 k-points) to 65 s (bands at 56 k-points) on 16 vCPUs (AMD EPYC), summing to 4.6 min.", "Gaussian-process model of a hybrid's correction to the bands, 3 runs: 1 to 2 s each on 4 vCPUs (AMD EPYC), summing to 5 s.", "HSE06+SOC single point with band energies, 4 runs (12 atoms, 18 k-points, light settings): from 2.5 min (bands at 6 k-points) to 3.3 min (bands at 9 k-points) on 32 vCPUs, summing to 11 min.", "BoltzTraP2, band interpolation and Boltzmann transport (12 atoms, 14 bands, 193 irreducible k-points): 6 s on 4 vCPUs (AMD EPYC).", "BoltzTraP2, band interpolation and search for valleys (12 atoms, 14 bands, 193 irreducible k-points): 3 s on 4 vCPUs (AMD EPYC).", "Together these used 7.5 vCPU-hours."]}}